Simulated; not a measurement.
{"formula": "In3GaN4", "space_group": "Cm", "property": "point defect", "of": {"defect": "interstitial H"}, "method": {"name": "HSE06 supercell at one k-point, with the atoms relaxed from where r²SCAN left them after a search in PBEsol, and corrected for its size, with r²SCAN's changes of energy in a larger supercell of 144 atoms", "program": "VASP 6.6.1, with our DFT code for the band gap and the permittivities, and pydefect 0.10.1 for the correction", "known_error": "Hydrogen's levels were 0.09 eV from measured ones on average in eight semiconductors; those tests had no larger supercell and no relaxation in the hybrid."}, "notes": ["Charges from +1 to −1 were calculated, in a supercell of 72 atoms whose images lie 10.3 Å apart. There, at one mean-value k-point, away from Γ, VASP relaxed 33 defect structures with PBEsol, and then, with r²SCAN, the best at each charge that the defect held. A relaxation stops, often at its first step in the second functional, once it is predicted to gain under 4 meV more in the first or 8 meV in the second, and that gain is counted. One that runs out of steps may have up to 50 meV left. The size correction (after Kumagai and Oba) uses a static permittivity of 11.9 to 13.2 by axis, from our DFT code's perturbation theory with r²SCAN. That functional gives this crystal a direct gap of only 0.33 eV, so the permittivity is a rough one, from a coarse k-mesh that avoids the points of high symmetry.", "Only its likeliest places were calculated, so a lower one may have been missed. Only the nearest neighbours are listed, so longer bonds may be left out.", "A shallow level's depth isn't the hybrid's own, since the model takes its mass and permittivity from the study in r²SCAN."], "caution": "Some of these results are doubtful; see the notes after them.", "structure": {"cell": {"a": 12.681, "b": 3.449, "c": 5.992, "beta": 117.93}, "sites": [["In", "2a", 0, 0, 0], ["In", "2a", 0.2441, 0, 0.9068], ["In", "2a", 0.4888, 0, 0.4893], ["Ga", "2a", 0.7457, 0, 0.4176], ["N", "2a", 0.1947, 0, 0.2137], ["N", "2a", 0.4337, 0, 0.0975], ["N", "2a", 0.6827, 0, 0.6624], ["N", "2a", 0.9213, 0, 0.5933]], "relaxed_in": "r²SCAN", "starting_structure": "an ordered model of a disordered alloy, made by putting other elements into a structure from the Materials Project or the Crystallography Open Database and relaxing it with the learned potential PET-OMat"}, "values": {"host_band_gap_eV": 1.02, "stable_charges": [1, 0], "transition_levels": [{"charges": "+1/0", "above_valence_band_eV": 1.02, "below_conduction_band_eV": 0.0, "kind": "shallow donor"}]}, "ground_state": {"method": "r²SCAN", "program": "our DFT code", "energy_above_hull_meV_per_atom": 47, "magnetic_order": "none"}, "notes_on_the_results": {"notes": ["VASP then relaxed the perfect cell and four of the defect's structures in HSE06, on the same lattice. The perfect cell's atoms moved by up to 0.01 Å, which gained 0.01 eV, and the defect's structures were given the same moves beforehand. The valence-band top is the perfect cell's highest level, moved by r²SCAN's step from its k-point to the true top. The gap of 1.02 eV is HSE06's by our DFT code on r²SCAN's structure, plus the 0.01 eV by which relaxing widened it at the cell's k-point.", "With r²SCAN, VASP also relaxed the states that are stable or nearly so in a larger supercell, of 144 atoms whose images lie 13.2 Å apart, and corrected them likewise. That changed their energies by +0.01 eV at +1. HSE06 wasn't run in that cell, and its energies at those charges are given the same changes.", "As the Fermi level rises through the gap, the defect's charge goes from +1 to 0. (+1/0) is shallow: no deeper state of its electron was found, and a hydrogen-like model with a calculated band mass of 0.082 free-electron masses binds it by under 0.01 eV. No negative state was found to be stable in the gap.", "Counting from the valence-band top, the study from r²SCAN's energies, in HSE06's gap of 1.01 eV on r²SCAN's structure, has (+1/0) shallow, under 0.01 eV from the conduction-band bottom by a hydrogen-like model.", "At a charge of +1, it has 1 N at 1.03 Å.", "The defect's own relaxation in HSE06 gained 0.01 eV at +1, 0.01 eV at 0 and 0.01 eV at −1.", "From H₂ gas at 1000 K and 1 bar, whatever else that would form, H⁺ costs −0.21 eV with the Fermi level at the valence-band top.", "These further numbers aren't settled. Another state at a charge of 0 isn't counted, since some of the charge is in a band. If it is counted, then by HSE06's own states, at +1, 0 and −1, (+1/0) lies 0.91 eV inside the conduction band. The energy of so spread an electron depends on the cell. At its one k-point, the perfect crystal's lowest empty level lies 1.24 eV above the conduction-band bottom, and the electron gains up to 0.13 eV by exchange with itself.", "The remaining notes are on the crystal's structure and ground state.", "Another structure of this formula, one from the Materials Project in space group P6_3mc, lies 26 meV per atom below the crystal.", "In r²SCAN, a gap as narrow as this crystal's is often half the real one, or less."]}, "run_times": {"this_property": ["Our DFT code, r²SCAN single point (8 atoms, 80 k-points): 6 s on 4 vCPUs (Intel Xeon 6975P-C).", "Our DFT code, HSE06 single point with band energies (8 atoms, 135 k-points, bands at 1 k-point): 65 s on 16 vCPUs (AMD EPYC).", "Our DFT code, r²SCAN single point with band energies (8 atoms, 225 k-points, bands at 4 k-points): 16 s on 4 vCPUs (Intel Xeon).", "Our DFT code, r²SCAN DFPT permittivity and Born charges with their ground state (8 atoms, 80 k-points): 64 s on 16 vCPUs (AMD EPYC).", "Our DFT code, r²SCAN DFPT Γ-point phonons with their ground state (8 atoms, 80 k-points): 5.4 min on 16 vCPUs (AMD EPYC).", "pydefect, finite-size charge corrections, 36 runs: 2 to 4 s each on 4 vCPUs, summing to 84 s.", "Its runs, timed or not, include those on the perfect crystal, and the semilocal search for the defect's structures."]}}